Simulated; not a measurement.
{"formula": "Zn3Al2", "space_group": "Fddd", "property": "electric field gradients and quadrupole couplings", "method": {"name": "r²SCAN", "program": "dft", "known_error": "In our tests on 74 crystals, 83 quadrupole couplings of various elements lay typically 10% from the measured ones, and within 25% four times in five, though small ones can be far off."}, "notes": ["The gradients are for atoms at rest. Vzz is the tensor's principal value of largest size. A coupling is the size of eQVzz/h, for the isotope's tabulated quadrupole moment Q (Stone, IAEA, INDC(NDS)-0833, 2021). A site's number counts its element's sites in the structure's order."], "caution": "Some of these results are doubtful; see the notes after them.", "values": {"sites": {"Zn1": {"Vzz_1e21_V_per_m2": -1.46, "asymmetry": 0.01, "isotope": "67Zn", "quadrupole_coupling_size_MHz": 4.31, "highest_NQR_line_MHz": 1.29}, "Zn2": {"Vzz_1e21_V_per_m2": -2.78, "asymmetry": 0.29, "isotope": "67Zn", "quadrupole_coupling_size_MHz": 8.21, "highest_NQR_line_MHz": 2.42}, "Al": {"Vzz_1e21_V_per_m2": -1.61, "asymmetry": 0.42, "Vzz_axis": "at 33° to its shortest bond (to Zn)", "isotope": "27Al", "quadrupole_coupling_size_MHz": 5.7, "highest_NQR_line_MHz": 1.66}}}, "structure": {"origin_choice": 2, "cell": {"a": 4.508, "b": 9.454, "c": 14.525}, "sites": [["Zn", "8a", 0.125, 0.125, 0.125], ["Zn", "16g", 0.125, 0.125, 0.5277], ["Al", "16g", 0.125, 0.125, 0.3206]], "relaxed_in": "r²SCAN", "starting_structure": "a calculated one from the Alexandria database"}, "ground_state": {"method": "r²SCAN", "program": "dft", "energy_above_hull_meV_per_atom": 65, "magnetic_order": "none"}, "notes_on_the_results": {"notes": ["By Löwdin's projections, Al's p orbital along the axis of Vzz holds 0.98 electrons, and the two across it 0.96 each on average. These counts move charge from anions to cations, so they compare only between sites with like neighbours, and to about 0.03 electron. In our tests an imbalance of under 0.2 electron followed the gradient poorly.", "At Zn1 and Zn2, a coarser mesh of k-points may change the gradient by up to a quarter, or by 0.04 × 10²¹ V/m² where it is small.", "The remaining notes are on the crystal's structure and ground state.", "Another structure of this formula, one from Alexandria in space group R-3m, lies 38 meV per atom below the crystal."]}, "run_times": {"this_property": ["r²SCAN single point with electric field gradients, 2 runs (10 atoms): 13 s (1,372 k-points) and 20 s (2,592 k-points) on 16 vCPUs (Intel Xeon).", "r²SCAN single point (10 atoms, 648 k-points): 36 s on 4 vCPUs (Intel Xeon).", "Together these used 11 vCPU-minutes."]}}